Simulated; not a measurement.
{"fragment": "SiH2CH3", "formula": "SiCH5", "covered_by": "Cl*, 11 in the cell, or 9.9 a nm²", "face": "CoSi₂(111)", "about": "Part of a network of reactions for the thermal atomic layer deposition of CoSi2 on itself. The slab was cut from the crystal at rev-vdW-DF2's lattice (a = 5.349 Å), and is 10.7 Å thick, with its lowest 50% of atoms held and Si outermost. In rev-vdW-DF2 it had the lowest surface energy of 18 endings of 9 low-index faces that aren't polar, each in its smallest cell, at chemical potentials midway between those of the film's equilibria with its two neighbouring solids. In rev-vdW-DF2's tests of this slab with Cl, CO and an adatom, a finer k-mesh than the energies' moved an energy of adsorption by up to 0.02 eV (1.6%), a wider cell (where the site was the same) by 0.01 eV (1.2%), and more held layers by 0.09 eV (7.5%), where the percentages are of those energies' mean size.", "method": "Plane-wave PAW DFT in our DFT code. rev-vdW-DF2 made the structures and vibrations, from starts that learned potentials proposed, and r²SCAN+rVV10, optB88-vdW and RPBE are single points on those structures. optB88-vdW is close kin to rev-vdW-DF2, so their agreement shows little. RPBE has no dispersion, so it binds large fragments too weakly, to the slab and to each other. A star marks what is adsorbed. Energies are electronic, with no zero-point energy unless they say so. PET-MAD ran with D3 dispersion. The slab is Co36Si72, with its lowest 54 atoms held, in a cell of 1.12 nm² by 30 Å, with a dipole correction. Its k-mesh is 2×2 shifted for structures and 3×3 shifted for energies, which are extrapolated from a Gaussian smearing of 0.2 eV. Each energy had a search for lower electronic states. rev-vdW-DF2's also tested for a magnet, and the other methods have spin only where it found one. In a bond or a structure the slab's atoms are marked (s) and the layer's (l), and z is from the slab's highest atom under the layer alone. Atoms count as bonded within 1.22 times the sum of their covalent radii plus 0.1 Å, and hollows of different stacking aren't told apart. Wavenumbers are with the slab held still, so by the reduced mass the stretch of a bond to one of its atoms is too low, by up to about half where that atom is much the lighter. The layer is held still too, so the stretch of a heavy atom's bond to one of its light atoms can be several times too low. The layer's copies are spectators, and whatever the equation names is added to them. Every structure has that same count, which stay whole on the slab but are arranged anew, and its energy is taken against the layer alone, as its own search arranged it, which needn't be the lowest way. What is added can squeeze the spectators into the rest of a small cell, which can cost more than on a wide face at this coverage. Only a metal atom that is added, bare or in a complex, may bond to spectators, and not if one of its ligands is their like. Any other bond to one counts as another species, and so as another step. Whether such a layer would form, or last at a process's temperature, isn't tested here.", "the_layer_alone_in_rev-vdW-DF2": {"copies_by_their_bonds": {"Cl to 1 Si": 9, "Cl to 1 Co and 1 Si": 2}, "it_rebuilds_the_face": "It moves atoms of the slab by up to about 1.5 Å."}, "known_errors": ["Against 9 binding energies of H, O and small molecules on Ru, Rh and Ir, derived from measurements, the mean absolute error was 0.33 eV (29% of the mean size) in rev-vdW-DF2, 0.49 (43%) in r²SCAN+rVV10, 0.33 (29%) in optB88-vdW and 0.29 (25%) in RPBE. In rev-vdW-DF2, all of them were too strong. RPBE's error is mostly that of NH₃ and two alkanes, which it binds too weakly or not at all. In rev-vdW-DF2, 7 differences between them of over 0.2 eV (0.61 on average) were 25% off, and 100% had the right sign. So rev-vdW-DF2 missed our pass mark (0.2 eV and 25%, with differences under 50% off and 85% right in sign). Trends between faces are barely tested. No measured case had a halogen, a precursor or a large ligand, or was on Mo or a compound.", "That check is of clean faces. Among spectators only two values were checked, water's binding among O on Ru and CO's barrier to burning among O on Rh (with 0.44 of a layer, against the measured 0.5), and the mean absolute error was 0.18 eV (20% of the mean size) in rev-vdW-DF2, 0.33 (37%) in r²SCAN+rVV10, 0.18 (21%) in optB88-vdW and 0.27 (30%) in RPBE. These are too few for a pass.", "A lower arrangement may exist. A fragment that is no step's reactant has seldom had such a start.", "Of 161 random states and tops on covered faces, a search twice as long from another seed found one lower by over 0.1 eV for 29 (18%), by 1.12 eV at most, and only a higher one for 25. It found one for 1 of the 2 that had none.", "In 14 random cases with no spin in the narrower cells, VASP's r²SCAN+rVV10 gave the saddles' heights over their two ends within 0.008 eV of this program's on average (1.0% of their mean size), and 0.04 eV at worst."], "search": "The learned potential PET-MAD relaxed 121 starts, and then 64 changes to the lowest. Some were set aside, as it bonded to a spectator (28 starts); a spectator rose out of contact with the slab (26 starts); one of the slab's atoms left its site (1 start). Another learned potential relaxed the lowest again. DFT relaxed 4 of the proposed structures.", "reaction": "CH4(g) + SiH4(g) → SiH2CH3* + 1.5 H2(g)", "its_energy_eV": {"covered": {"r²SCAN+rVV10": 1.68, "optB88-vdW": 0.55, "RPBE": 1.98, "signs": "agree"}, "clean": {"rev-vdW-DF2": -0.63, "r²SCAN+rVV10": -0.75, "optB88-vdW": -0.58, "RPBE": 0.01}}, "rise_from_the_clean_face_eV": {"r²SCAN+rVV10": 2.43, "optB88-vdW": 1.13, "RPBE": 1.97, "signs": "agree"}, "in_rev-vdW-DF2": {"bonded": "Si to 1 Si", "bonded_on_the_clean_face": "Si to 1 Co and 1 Si", "bonds_to_the_slab_Å": {"Si5–Si(s)": [2.45]}, "own_bonds_Å": {"C1–H2": 1.1, "C1–H3": 1.1, "C1–H4": 1.1, "C1–Si5": 1.88, "Si5–H6": 1.49, "Si5–H7": 1.48}, "bader_charge_e": 0.28, "bader_charges_e": {"C1": -0.71, "H2": 0.02, "H3": 0.03, "H4": 0.03, "Si5": 2.17, "H6": -0.63, "H7": -0.64}, "work_function_eV": {"the_layer_alone": 5.8, "with_it": 5.48}, "wavenumbers_cm-1": "108 132 156 194 230 250 428 618 650 690 829 878 893 1230 1397 1412 2187 2257 2934 3027 3071", "to_the_nearest_spectators_Å": ["H7–Cl(l) 2.56", "H6–Cl(l) 2.67", "H7–Cl(l) 2.68"], "structure_Å": "C1 0.00 0.00 3.45; H2 -0.61 0.12 4.36; H3 0.83 0.71 3.50; H4 0.39 -1.02 3.42; Si5 -1.22 0.41 2.09; H6 -2.38 -0.52 2.22; H7 -1.66 1.80 2.32; Si(s) -1.05 0.30 -0.36; Cl(l) -1.68 3.93 0.89; Cl(l) -4.92 -0.23 1.44; Cl(l) -4.18 2.73 2.24"}, "doubts": ["Some of these results are doubtful; see the notes after them."], "notes_on_the_results": {"doubts": ["SiH2CH3*, with the layer, moves an atom of the slab by about 1.23 Å, so it doesn't simply lie on the face as that was cut.", "In rev-vdW-DF2 2 of 4 starts of SiH2CH3* didn't stay as they were. The lowest of those moved an atom of the surface by 2.3 Å, 0.90 eV below the given state, which may be short-lived."]}, "run_times": ["a search for a fragment's layers with the learned potential PET-MAD (126 atoms): 2,509 s on 16 vCPUs (AMD EPYC).", "anneals by molecular dynamics, and relaxations with a learned potential, and not DFT (119 atoms): 93 s on one shared H100.", "relaxations with a learned potential, and not DFT, 2 runs (119 to 126 atoms): 2 s each on one shared H100.", "rev-vdW-DF2 relaxation of a slab in our DFT code, 9 runs (119 to 126 atoms): 112 to 604 s each on 16 vCPUs (AMD EPYC, Intel Xeon).", "rev-vdW-DF2 single point on a slab in our DFT code, with a search for lower electronic states, 4 runs (119 to 126 atoms): 31 to 1,109 s each on 16 vCPUs (AMD EPYC, Intel Xeon).", "a search for a fragment's poses with the learned potential PET-MAD (115 atoms): 251 s on 16 vCPUs (AMD EPYC).", "a search for a fragment's poses among spectators with the learned potential PET-MAD (126 atoms): 880 s on 16 vCPUs (Intel Xeon).", "r²SCAN+rVV10 single point on a slab in our DFT code, with a search for lower electronic states, 2 runs (119 to 126 atoms): 225 to 434 s each on 16 vCPUs (Intel Xeon).", "optB88-vdW single point on a slab in our DFT code, with a search for lower electronic states, 2 runs (119 to 126 atoms): 127 to 130 s each on 16 vCPUs (AMD EPYC, Intel Xeon).", "RPBE single point on a slab in our DFT code, with a search for lower electronic states, 2 runs (119 to 126 atoms): 49 to 71 s each on 16 vCPUs (AMD EPYC, Intel Xeon).", "rev-vdW-DF2 force constants of an adsorbate by finite differences in our DFT code, 2 runs (126 atoms): 551 to 1,360 s each on 16 vCPUs (Intel Xeon)."]}